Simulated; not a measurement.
{"film": "amorphous In–Ga–Zn oxide (In:Ga:Zn = 2:1:2)", "defect": "one H in an oxygen vacancy", "method": "Plane-wave PAW DFT in VASP 6.6.1, with the potentials In_d, Ga_d_GW, Zn, O and H, at 450 eV, in a periodic amorphous cell of about 72 metal atoms, made self-consistent at the one k-point (¼, ¼, ¼). Each run begins with a rough one in PBEsol, which in a charged cell gives a BRMIX warning, as it starts from neutral atoms. Every run is a single point at a structure that r²SCAN relaxed in our DFT code, in a cell that a learned potential had quenched. A defect's structure is a minimum from a search about one site. It needn't be the lowest there, nor its charge the stable one. The cell has one defect for about 100 O, and a uniform background cancels any charge. Its O are matched to the perfect film's by the least movement, which also names any vacant site, and a distance from the defect is from the nearest of that site and its H. r²SCAN and LAK are meta-GGAs, and HSE06 is a screened hybrid. A quadrupole coupling, as NMR sees it, is C_Q = eQV_zz/h, where V_zz is the largest principal value in size of the electric field gradient at the nucleus, with the atoms at rest and no spin. η is that tensor's asymmetry, from 0 to 1, and near 1 the sign of C_Q means little. Q is 2.85783 for ²H, −25.58 for ¹⁷O, 772 for ¹¹⁵In, 107 for ⁷¹Ga and 122 for ⁶⁷Zn, in mb (Pyykkö, Mol. Phys. 116, 1328, 2018), the last good to 8%. The cores are frozen, so their polarisation is left out. The atoms described are any H, any hydroxyl's O, the nearest metal to any H on metal and, where electrons are trapped, the nearby metal or pair of metals whose spheres gain most s electrons in r²SCAN. Beside an H, those must also match the metals that hold the electrons in our DFT code. If that leaves no O or no metal, the most changed one is added, which is that within 4 Å whose 1s level the defect moves most, up or down. In, Ga and Zn count as bonded to O within 2.65, 2.35 and 2.5 Å, and to H within 2.45, 2.2 and 2.25, and H to O within 1.3.", "film's_making": "The film is modelled by 7 cubic, periodic and stoichiometric cells of 161 atoms, with no surface and no hydrogen of their own. A learned potential cooled each from a melt, at 10 K/ps from 1,900 to 700 K, at no pressure. 1 more of this film's cells was dropped for beginning to crystallise. r²SCAN relaxed the cells to zero pressure, though a cube keeps a shear stress of about 1 GPa, and aged them: it put a vacancy (neutral, and +2) or a proton at each O, or a hydride beside each metal atom, relaxed, undid that and relaxed again, and kept any form that was over 0.04 eV lower with no O–O or metal–metal bond. A wider search can still find lower ones. A sputtered or ALD film isn't made so, and its structure may differ.", "known_errors": "Against PySCF's r²SCAN with all electrons in 11 small molecules, the gradients at In, Ga and Zn were on average 10 to 12% too small with the usual potentials, and 2 to 4% with semicore ones, which free the next s and p shells. With either they were about 4% too small at O, and 3% too large at H. In four cells of amorphous InGaZnO₄, semicore potentials raised In's by 10%, Ga's by 9% and Zn's by 4%. No value here is corrected for that. In five defects' cells with the usual potentials, a cutoff of 600 eV or four k-points moved an element's in r²SCAN by under 1% on average. No larger cell was tried, and no second code has repeated a film.", "lab_check": "Against seven measured couplings of Zn, Ga and O in crystalline oxides and hydroxides, r²SCAN's median miss was 20%, which misses our bar of 15%, LAK's 20% and HSE06's 18%. r²SCAN's were 20 to 26% too small at three Ga, 43% at the one Zn, and up to 17% too large at three O. With semicore potentials, which we tried afterwards, its median miss was 18%. We found none at In or H, or in a film.", "series": "Quadrupole couplings: single H atoms in oxygen vacancies in amorphous In–Ga–Zn oxide (In:Ga:Zn = 2:1:2)", "cell": {"name": "cell 3, site 140, from a later search", "atoms_with_no_defect": "In28 Ga14 Zn28 O91", "side_Å": 12.62, "film's_density_g/cm³": 6.03}, "charge": "−1", "hydrogen_is": "H on metal", "metals_about_the_vacant_site_in_the_perfect_film": "In2Zn2", "atoms_within_4_Å_of_the_defect_or_described_below,_by_their_numbers_in_this_cell,_xyz_in_Å": "the vacant site: 0.13 0.70 0.67; H 160: 0.00 0.00 0.00; Zn 47: -1.36 0.15 -0.94; Zn 58: 0.68 -1.18 1.00; In 26: 1.33 2.26 0.52; In 23: -1.00 1.78 2.09; O 89: 1.79 -1.53 -0.59; O 93: -2.24 1.62 0.07; Zn 61: 0.36 -1.63 -2.13; O 130: 2.48 1.28 2.24; O 92: -2.68 -1.12 -0.32; O 146: 0.04 0.31 3.61; O 77: -0.65 -2.31 1.81; O 152: -1.37 -0.64 -2.72; O 106: 1.31 0.50 -2.82; O 145: 0.61 3.04 -1.40; O 113: -2.45 0.22 2.60; O 124: 2.94 1.56 -0.89; O 122: 2.03 -1.54 2.38; Ga 30: 1.90 0.05 3.51; Zn 69: -1.20 -1.18 3.28; Zn 46: -3.41 0.14 0.87; Zn 67: 3.40 -0.38 -0.85; O 157: 0.01 3.33 3.30; O 83: -0.37 -3.36 -1.57; In 11: -2.33 -2.88 0.63; Ga 39: 1.94 2.28 -2.39; Zn 42: -0.37 0.56 -3.87; Ga 37: -2.60 3.37 -0.28; Ga 35: 2.31 -3.21 -0.09", "about_this_form": ["In r²SCAN this form's highest filled level lies over the conduction edge or within 0.3 eV of it, so in a larger cell the band may take its electrons.", "Its H is bonded as at charge +1, and metals nearby trap the two further electrons. Except in Ga-rich films with no In, such forms nearly always lie over their site's form at +1 in HSE06, even with the Fermi level at the conduction edge."], "nuclei": [{"nucleus": "²H of atom 160", "is": "an H on metal", "neighbours_(and_how_many_O_each_metal_has)": "Zn at 1.65 Å (3 O), Zn at 1.69 Å (3 O); nearest O at 2.43 and 2.76 Å", "C_Q_MHz": {"r²SCAN": 0.072, "LAK": 0.073, "HSE06": 0.075}, "η": {"r²SCAN": 0.24, "LAK": 0.24, "HSE06": 0.24}}, {"nucleus": "¹⁷O of atom 92", "is": "the most changed O within 4 Å", "neighbours_(and_how_many_O_each_metal_has)": "Zn at 1.88 Å (4 O), Zn at 1.93 Å (3 O), In at 2.03 Å (5 O)", "from_the_defect_Å": 2.92, "in_the_perfect_film": "Zn at 1.91 Å (4 O), Zn at 2.08 Å (4 O), In at 2.09 Å (5 O), In at 2.22 Å (5 O)", "moved_from_there_Å": 0.23, "in_the_perfect_film_in_r²SCAN": {"C_Q_MHz": 2.37, "η": 0.52}, "C_Q_MHz": {"r²SCAN": 3.15, "LAK": 3.02, "HSE06": 3.33}, "η": {"r²SCAN": 0.73, "LAK": 0.69, "HSE06": 0.77}}, {"nucleus": "⁶⁷Zn of atom 47", "is": "the nearest metal to an H on metal", "neighbours": "O at 1.93, 1.95 and 1.99 Å; H at 1.65 Å; nearest metal Zn at 2.73 Å", "from_the_defect_Å": 1.65, "in_the_perfect_film": "O at 1.93, 1.95, 2.00 and 2.08 Å; nearest metal Zn at 2.89 Å", "moved_from_there_Å": 0.42, "in_the_perfect_film_in_r²SCAN": {"C_Q_MHz": -25.5, "η": 0.9}, "C_Q_MHz": {"r²SCAN": 13.9, "LAK": 14.1, "HSE06": 14.5}, "η": {"r²SCAN": 0.72, "LAK": 0.71, "HSE06": 0.72}}, {"nucleus": "¹¹⁵In of atom 26", "is": "a metal with a share of the trapped electrons", "neighbours": "O at 2.19, 2.19, 2.25 and 2.29 Å; nearest metal In at 2.85 Å", "from_the_defect_Å": 1.97, "in_the_perfect_film": "O at 2.16, 2.16, 2.17, 2.21, 2.22 and 2.29 Å; nearest metal Ga at 2.97 Å", "moved_from_there_Å": 0.25, "s_electrons_gained_in_r²SCAN": 0.16, "in_the_perfect_film_in_r²SCAN": {"C_Q_MHz": 134, "η": 0.13}, "C_Q_MHz": {"r²SCAN": 219, "LAK": 228, "HSE06": 237}, "η": {"r²SCAN": 0.73, "LAK": 0.82, "HSE06": 0.76}}, {"nucleus": "¹¹⁵In of atom 23", "is": "a metal with a share of the trapped electrons", "neighbours": "O at 2.20, 2.21, 2.28, 2.36 and 2.38 Å; nearest metal In at 2.85 Å", "from_the_defect_Å": 2.12, "in_the_perfect_film": "O at 2.11, 2.14, 2.16, 2.22, 2.25 and 2.30 Å; nearest metal Zn at 3.06 Å", "moved_from_there_Å": 0.27, "s_electrons_gained_in_r²SCAN": 0.12, "in_the_perfect_film_in_r²SCAN": {"C_Q_MHz": 192, "η": 0.68}, "C_Q_MHz": {"r²SCAN": -246, "LAK": -259, "HSE06": -261}, "η": {"r²SCAN": 0.79, "LAK": 0.77, "HSE06": 0.81}}], "other_atoms_within_4_Å": {"columns": "the atom (and its neighbours), its distance from the defect in Å, C_Q in MHz in the perfect film in r²SCAN, the same here in r²SCAN, LAK and HSE06, and η here in r²SCAN", "rows": ["Zn 58 (3 O and 1 H, was 4 O) 1.69 16.6 31.7 32.4 32.3 0.25", "O 89 (GaZn3) 2.43 2.16 -2.26 -2.24 -2.37 0.97", "O 93 (InGaZn2) 2.61 -2.51 -2.99 -2.80 -3.19 0.57", "Zn 61 (5 O, was 4 O) 2.71 10.7 11.4 11.8 11.5 0.55", "O 130 (In2GaZn) 2.88 3.12 2.94 2.82 3.02 0.58", "O 146 (In2GaZn) 2.97 -1.92 1.71 1.63 1.86 0.73", "O 77 (InZn3) 3.00 -1.27 1.31 1.28 1.30 0.79", "O 152 (InZn3) 3.11 1.87 -2.94 -2.81 -3.10 0.70", "O 106 (Ga2Zn2, was Ga2Zn) 3.16 3.78 3.63 3.44 3.75 0.57", "O 145 (InGaZn) 3.16 4.62 4.88 4.49 5.05 0.08", "O 113 (In2Zn2) 3.26 -1.48 0.99 0.90 -1.02 0.84", "O 124 (InGaZn2) 3.32 1.63 2.41 2.33 2.50 0.21", "O 122 (GaZn3) 3.40 -1.68 -1.54 -1.46 -1.58 0.37", "Ga 30 (5 O) 3.40 -12.7 -14.8 -15.0 -15.3 0.56", "Zn 69 (4 O) 3.48 19.8 17.6 18.0 17.8 0.22", "Zn 46 (4 O) 3.52 -25.9 22.7 23.0 23.0 0.82", "Zn 67 (4 O) 3.53 8.4 -9.3 -9.4 -9.6 0.46", "O 157 (In3Zn) 3.72 -2.35 2.28 2.30 2.52 0.80", "O 83 (InGaZn) 3.73 3.50 3.70 3.42 3.90 0.49", "In 11 (5 O) 3.76 295 325 322 342 0.59", "Ga 39 (5 O) 3.83 -11.0 -15.8 -15.9 -16.4 0.91", "Zn 42 (4 O) 3.93 -17.7 -16.0 -16.2 -16.9 0.66", "Ga 37 (4 O) 3.94 -11.2 13.1 13.1 13.7 0.81", "Ga 35 (4 O) 3.96 -17.7 -18.6 -18.6 -19.3 0.80"]}, "run_times": ["r²SCAN ground state, with core levels and field gradients, in VASP, 2 runs (161 atoms): 469 to 564 s each on 16 vCPUs (AMD EPYC, Intel Xeon).", "LAK ground state, with core levels and field gradients, in VASP (161 atoms): 509 s on 16 vCPUs (Intel Xeon).", "HSE06 ground state, with core levels and field gradients, in VASP (161 atoms): 3,490 s on 16 vCPUs (Intel Xeon)."]}